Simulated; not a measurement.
{"title": "Diffusion of Ca through TaC, by Ta vacancies", "series": ["Ca in conducting carbides, on a metal's site", "Guests in TaC, on the Ta site"], "method": "Plane-wave PAW DFT in our DFT code, in a neutral periodic cell of the ideal crystal, of fixed size, at 0 K, with no zero-point energy or spin–orbit coupling. The learned potential PET-OMat-S 1.0 proposed starting structures, and gives none of the values. r²SCAN relaxed them with quicker settings: a 2×2×2 k-mesh, a smearing of 0.2 eV, coarser grids, larger cores for a host's late metals, and plane waves that fade out around 390 eV. r²SCAN's energies are single points at those structures, on a 5×5×5 mesh (interpolated from a coarser one) with that cutoff at 390 eV and a search for lower electronic and magnetic states, and are extrapolated from a smearing of 0.1 eV to none. PBEsol, RPBE and optB86b-vdW gave single points on the coarse mesh, with spin only where r²SCAN has moments and with those structures stretched to each one's own lattice, and take r²SCAN's correction for the mesh. Tantalum has 13 valence electrons.", "search": "The potential found 16 forms and tried 96 paths between them. r²SCAN then made 29 relaxations, screened the saddles that could matter by single points, and made 18 climbing-image elastic bands, from bent starts. No saddle's vibrations were calculated. The search allows one vacancy, within 5.7 Å of the guest, and at most one host atom on a wrong site, so it leaves out clusters of vacancies. This is diffusion through the perfect lattice, while in a real film grain boundaries are often much faster.", "definitions": "The migration barrier is the highest saddle of the lowest path found on which the guest can travel without end, over the defect's lowest form. The pair has to travel as a whole, so the vacancy must also get round the guest, or leave it and come back. A binding energy is positive where the two attract. The activation energies are the highest saddle over the lone guest on its site, with and without the cost of making the vacancy, and hold at low temperature while few guests are paired. But where a vacancy costs less than the binding energy, most guests on these sites are paired in equilibrium, so the one with equilibrium vacancies counts from the pair, and equals the migration barrier. Clusters aren't allowed for. A guest that prefers another sort of site has to pay that difference too. A removed host atom goes to a reservoir at either of two limits. Each is where the host meets that pure element (body-centred cubic Ta; diamond) or, if that comes first, where the other element's vacancies cost nothing. Each method has its own limits, which are named as in r²SCAN. These are outer bounds, which ignore antisites, the host's other compounds and any that the guest would form. A relaxation volume is by how much the defect would swell a free crystal, and directions are on the conventional cell's three axes.", "known_errors": "Against measurements, the main method's activation energies with equilibrium vacancies, taken at a pure element's chemical potential or midway between the two and not at these records' narrower limits, were 51% off on average (2.25 eV, and at worst 101% too high, for Mo in MoSi₂) for 10 cases in TiC, ZrC, NbC, NiAl, MoSi₂, TiSi₂, CoSi₂ and TiN, and 9 were too high. That misses our mark for the values. The other functionals erred alike. The cell's size and the search's limits explain a part. The rest, which wasn't tested, is probably that real samples are off stoichiometry, and diffuse by clusters of defects or along boundaries. So diffusion in a real film may be many decades faster. The barrier wasn't checked apart from the other terms. In tests, a final mesh 1.6 times as dense moved 9 barriers by 0.01 eV on average (0.4% of their size, and 0.03 eV at most), and 21 vacancies' formation energies by 0.03 eV on average (1.4% of their size, and 0.13 eV at most). Cells of twice the size moved 14 barriers by 0.09 eV on average (3.0% of their size, and 0.39 eV at most), and 12 vacancies' formation energies by 0.07 eV on average (2.3% of their size, and 0.29 eV at most). VASP in our DFT code's place moved 7 barriers by 0.01 eV on average (0.3% of their size, and 0.02 eV at most), and 4 vacancies' formation energies by 0.01 eV on average (0.3% of their size, and 0.02 eV at most). The search can miss a lower path or form. Of 53 routes that a test searched again, twice as hard and with other potentials, 4 ended with a saddle or a resting form over 0.1 eV lower, and 2 with one that much higher, by up to 23% of the barrier. Binding energies are less sure in proportion. The denser mesh moved 7 of them by 0.03 eV on average (9% of their size, and 0.06 eV at most), and the larger cells moved 10 by 0.04 eV (10%, and 0.14 eV at most).", "doubts": ["Some of these results are doubtful; see the notes after them."], "host": {"name": "TaC", "structure": "rock salt", "space_group": "Fm-3m (225)", "r²SCAN lattice constants, Å": [4.462, 4.462, 4.462], "r²SCAN bulk modulus, GPa": 336, "supercell": "128 sites, at least 12.62 Å from their images", "formation energy, eV per atom": {"r²SCAN": -0.74, "PBEsol": -0.68, "RPBE": -0.65, "optB86b-vdW": -0.7}, "r²SCAN mean Bader charges, e": {"Ta": 2.01, "C": -2.01}, "r²SCAN chemical potentials, in eV from the pure elements'": {"Ta-rich (where C vacancies cost nothing)": {"Ta": -0.85, "C": -0.63}, "C-rich": {"Ta": -1.48, "C": 0.0}}}, "values": {"migration barrier, eV": {"r²SCAN": 5.43, "PBEsol": 5.74, "RPBE": 5.27, "optB86b-vdW": 5.55}, "vacancy's formation energy, eV": {"against pure Ta": {"r²SCAN": 3.47, "PBEsol": 4.17, "RPBE": 3.37, "optB86b-vdW": 3.87}, "Ta-rich (where C vacancies cost nothing)": {"r²SCAN": 2.62, "PBEsol": 3.23, "RPBE": 2.48, "optB86b-vdW": 3.07}, "C-rich": {"r²SCAN": 1.99, "PBEsol": 2.81, "RPBE": 2.07, "optB86b-vdW": 2.47}}, "activation energy with equilibrium vacancies, eV": {"Ta-rich (where C vacancies cost nothing)": {"r²SCAN": 8.16, "PBEsol": 9.09, "RPBE": 7.86, "optB86b-vdW": 8.73}, "C-rich": {"r²SCAN": 7.53, "PBEsol": 8.66, "RPBE": 7.44, "optB86b-vdW": 8.13}}, "binding energy of the lowest pair, eV": {"r²SCAN": -0.11, "PBEsol": -0.11, "RPBE": -0.11, "optB86b-vdW": -0.11}, "activation energy at a fixed concentration of vacancies, eV": {"r²SCAN": 5.54, "PBEsol": 5.85, "RPBE": 5.38, "optB86b-vdW": 5.66}, "r²SCAN binding energy of a pair 5.46 Å apart, eV": -0.11, "the path's highest hop that moves the guest": {"in which": "the guest moves 3.03 Å", "its top over the lowest pair, eV": {"r²SCAN": 4.27, "PBEsol": 4.38, "RPBE": 4.05, "optB86b-vdW": 4.31}}, "directions": "That barrier is for travel in all three dimensions.", "agreement": "r²SCAN, PBEsol, RPBE and optB86b-vdW put the migration barrier from 5.27 to 5.74 eV, a spread of 9% of r²SCAN's value."}, "rates": {"about": "Each is log₁₀ of a rate in s⁻¹, as ν exp(−E/kT) with that functional's energy. ν is 3.9 THz, the frequency in a sine-shaped well of the limiting hop's r²SCAN height, length and mass. That leaves out the entropy and the number of equivalent hops, which can add two or more decades, and an error of 0.1 eV is 0.75 decades at 400 °C.", "one pair's passages over the highest saddle": {"100 °C": {"r²SCAN": -60.7, "PBEsol": -65.0, "RPBE": -58.5, "optB86b-vdW": -62.4}, "400 °C": {"r²SCAN": -28.1, "PBEsol": -30.4, "RPBE": -26.8, "optB86b-vdW": -29.0}, "800 °C": {"r²SCAN": -12.9, "PBEsol": -14.4, "RPBE": -12.1, "optB86b-vdW": -13.5}}}, "the lowest form, in r²SCAN": {"form": "The guest is on a site of Ta, 0.01 Å from its centre. Empty site: Ta (5.5 Å from the guest).", "guest's nearest atoms' distances, Å": {"C": [2.32, 2.33, 2.33, 2.33, 2.33, 2.33]}, "guest's Bader charge, e": 1.26, "guest's Bader volume, Å³": 9.5, "guest's moment, μB": 0.0, "relaxation volume, Å³": 2.8, "atoms around the guest (x y z from it, Å)": "C 0.00 0.00 2.32; C 0.00 2.33 -0.01; C 2.33 0.00 -0.01; C 0.00 -2.33 -0.01; C -2.33 0.00 -0.01; C -0.01 -0.01 -2.33; Ta 0.00 -2.23 2.24; Ta -2.23 0.00 2.24; Ta 2.23 -2.24 -0.02; Ta -2.24 2.23 -0.02; Ta 2.23 0.01 -2.24; Ta 0.01 2.23 -2.24; Ta 2.24 2.24 -0.06; Ta -2.24 -2.24 -0.01; Ta -2.23 0.00 -2.25; Ta 0.00 -2.23 -2.25; Ta 0.05 2.22 2.27; Ta 2.22 0.05 2.27"}, "the highest saddle, in r²SCAN": {"on a hop in which": "an atom of Ta moves 3.0 Å", "that atom's nearest atoms' distances, Å": {"C": [1.98, 1.98, 2.18, 2.2]}, "guest's nearest atoms' distances, Å": {"C": [2.31, 2.33, 2.33, 2.37, 2.39, 2.39]}, "guest's Bader charge, e": 1.28, "guest's Bader volume, Å³": 9.7, "guest's moment, μB": 0.0, "relaxation volume, Å³": 12.0, "atoms around the guest (x y z from it, Å)": "C 2.30 0.00 -0.21; C -0.07 2.33 -0.15; C -0.05 -2.33 -0.09; C -2.37 -0.01 -0.09; C -0.07 -0.02 -2.39; C 0.02 0.10 2.39; Ta 2.22 2.17 -0.17; Ta 2.17 -2.23 -0.07; Ta -0.21 2.41 1.97; Ta -2.25 -0.01 2.17; Ta 0.01 -2.29 2.15; Ta -2.27 -2.23 -0.08; Ta -0.05 2.20 -2.32; Ta 2.15 -0.02 -2.37; Ta -0.07 -2.24 -2.32; Ta -2.35 2.20 -0.15; Ta -2.29 -0.02 -2.32"}, "path": {"about": "Energies here are r²SCAN's with the quicker settings, over form A, which is the lowest with the final ones. These hops can be repeated without end, and each round advances the guest by 1.58 Å along [1 -1 0] on average.", "forms": {"A": {"energy, eV": 0.0, "form": "The guest is on a site of Ta, 0.01 Å from its centre. Empty site: Ta (5.5 Å from the guest)."}, "B": {"energy, eV": 0.46, "form": "The guest is on a site of Ta, 0.06 Å from its centre. Empty site: Ta (3.1 Å from the guest)."}}, "hops": [{"from": "A", "to": "B", "in which": "an atom of Ta moves 3.0 Å", "top, eV": 5.21}, {"from": "B", "to": "B", "in which": "the guest moves 3.03 Å", "top, eV": 4.12}, {"from": "B", "to": "A", "in which": "an atom of Ta moves 3.0 Å", "top, eV": 5.21}]}, "notes_on_the_results": {"doubts": ["With the final settings the highest saddle has forces of up to 0.26 eV/Å, so its energy may be a little high."]}, "run_times": ["r²SCAN relaxation of the perfect supercell, in our DFT code (128 atoms): 65 s on 16 vCPUs (AMD EPYC).", "r²SCAN single points at the full cutoff, on the fine mesh with a search for lower electronic states, and on the coarse mesh, in our DFT code, 2 runs (127 to 128 atoms): 639 to 924 s each on 16 vCPUs (AMD EPYC).", "single points in PBEsol, RPBE, optB86b-vdW, in our DFT code, 2 runs (127 to 128 atoms): 100 to 162 s each on 8 vCPUs (AMD EPYC).", "relaxations of a reference crystal or molecule in each functional, in our DFT code, 8 runs (1 to 8 atoms): 4 to 15 s each on 8 vCPUs (AMD EPYC, Intel Xeon 6975P-C).", "a search for forms and paths with the learned potential PET-OMat-S 1.0, which only proposes structures (127 atoms): 1,852 s on 8 vCPUs (AMD EPYC).", "a stretch of the search for the lowest path, which is many r²SCAN relaxations and elastic bands, in our DFT code (127 atoms): 457 s on one H100.", "r²SCAN single points at the full cutoff, on the fine mesh with a search for lower electronic states, and on the coarse mesh, in our DFT code, 4 runs (127 to 128 atoms): 26 to 28 s each on one H100.", "single points in PBEsol, RPBE, optB86b-vdW, in our DFT code, 2 runs (127 to 128 atoms): 9 to 25 s each on one H100.", "a search for single sites' forms with the learned potential PET-OMat-S 1.0, which only proposes structures, 2 runs (127 to 128 atoms): 75 to 352 s each on 4 vCPUs (AMD EPYC, Intel Xeon).", "r²SCAN relaxations of one site, in our DFT code, 2 runs (127 to 128 atoms): 113 to 320 s each on 8 vCPUs (AMD EPYC, AMD EPYC 9755)."]}